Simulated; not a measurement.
{"formula": "Rb3PbCr2Br9", "space_group": "Cm", "property": "effective masses", "method": {"name": "r²SCAN+U+rVV10 without spin–orbit coupling or phonons, as the bare bands' conductivity masses, averaged over each edge's carriers at 300 K", "program": "The DFT code and BoltzTraP2 26.3.1", "known_error": "We have no test on magnets, whose masses depend strongly on the functional and the U."}, "notes": ["A carrier's mass is the harmonic mean over directions.", "The distance to the next band is the least at one k-point, among the states within 0.1 eV of the edge.", "A density-of-states mass is that of one band with both spins which would hold as many carriers.", "Spin–orbit coupling on its heavy atoms can change the masses markedly.", "The moments are held in their order, which a real crystal may have lost at 300 K. Another order, even of nearly the same energy, can halve or double a heavy mass.", "These masses can depend strongly on the U, and with the same U two codes differed by a quarter in one of our tests. Real carriers in such a crystal may hop as small polarons, which are left out.", "Coordinates of k are in the reciprocal axes of the conventional cell.", "The remaining notes are on the crystal's structure and ground state.", "In our tests on five chlorides and bromides, the gap in r²SCAN with a U was up to 1.5 eV too narrow.", "r²SCAN+U+rVV10 can choose the wrong magnetic order, or give one to a crystal that really has none.", "With a U, an order of the d orbitals can distort a crystal far more than it really does."], "caution": "Some of these results are doubtful; see the notes after them.", "structure": {"cell": {"a": 13.561, "b": 7.579, "c": 9.479, "beta": 90.59}, "sites": [["Rb", "2a", 0, 0, 0], ["Rb", "2a", 0.3207, 0, 0.3572], ["Rb", "2a", 0.6513, 0, 0.6742], ["Pb", "2a", 0.3282, 0, 0.8495], ["Cr", "2a", 0.6552, 0, 0.1922], ["Cr", "2a", 0.9877, 0, 0.4916], ["Br", "2a", 0.164, 0, 0.6554], ["Br", "2a", 0.5294, 0, 0.9931], ["Br", "2a", 0.7869, 0, 0.3796], ["Br", "4b", 0.0455, 0.2418, 0.3209], ["Br", "4b", 0.2597, 0.2582, 0.0498], ["Br", "4b", 0.4263, 0.2641, 0.6629]], "relaxed_in": "r²SCAN+U+rVV10 (U = 1 eV on Cr)", "starting_structure": "a calculated one from the Alexandria database"}, "values": {"electron_mass_mₑ": 0.83, "electron_masses_by_direction_mₑ": {"at 20° from [10−1]": 0.59, "along b": 0.6, "along [101]": 4.0}, "electron_density_of_states_mass_mₑ": 1.2, "effective_density_of_conduction_states_at_300_K_per_cm3": 3.2e+19, "conduction_bottom_at": "near k = (0.98, 0.34, −0.49)", "distance_to_the_next_conduction_band_of_its_spin_eV": 0.71, "distance_to_the_conduction_bottom_of_the_other_spin_eV": 1.97, "hole_mass_mₑ": 1.3, "hole_masses_by_direction_mₑ": {"at 20° from [101]": 0.81, "along [10−1]": 1.9, "along b": 1.9}, "hole_density_of_states_mass_mₑ": 1.7, "effective_density_of_valence_states_at_300_K_per_cm3": 5.4e+19, "valence_top_at": "zone-boundary point k = (0.5, 0.5, −0.5)", "distance_to_the_next_valence_band_of_its_spin_eV": 0.36, "distance_to_the_valence_top_of_the_other_spin_eV": 1.67}, "ground_state": {"method": "r²SCAN+U+rVV10", "program": "dft", "energy_above_hull_meV_per_atom": 43, "magnetic_order": "ferromagnetic"}, "notes_on_the_results": {"notes": ["The gap of these bands, 0.57 eV, is well under HSE06's, 1.83, but HSE06 can overstate the gaps of such compounds, so either may be the nearer.", "The real crystal may be a metal, without these band edges.", "The remaining notes are on the crystal's structure and ground state.", "The crystal's relaxation began in space group P-3m1 with 15 atoms in the primitive cell, and didn't keep that symmetry."]}, "run_times": {"this_property": ["r²SCAN+U+rVV10 single point with band energies, 6 runs (15 atoms, 90 k-points, spin-polarised): from 18 s (bands at 2 k-points) to 4.0 min (bands at 320 k-points) on 16 vCPUs (Intel Xeon), summing to 12 min.", "BoltzTraP2, band interpolation and Boltzmann transport (15 atoms, 3 bands, 539 irreducible k-points): 4 s on 4 vCPUs (Intel Xeon).", "Together these used 3.3 vCPU-hours."]}}